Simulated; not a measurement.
{"property": "capture of carriers at a defect's level", "host": "zinc-blende CdTe", "formula": "CdTe", "space_group": "F-43m", "defect": "Os on a site of Cd", "symbol": "Os_Cd", "level": "(+1/0)", "series": ["Capture at the levels of Os_Cd in zinc-blende CdTe", "Capture at the (+1/0) level of Os_Cd in zinc-blende CdTe, alone and with a neighbouring defect", "Capture at the (+1/0) level of defects on a site of Cd in zinc-blende CdTe", "Capture at the (+1/0) level of Os on a cation's site, in several hosts"], "method": "Every value is calculated by DFT, and not measured, in our plane-wave PAW DFT code. Each is under its method's name: the screened hybrid HSE06; DD-r²SCAN, which is r²SCAN with a share of 1/ε∞ = 0.133 of unscreened exact exchange; the middle-range hybrid HISS; or plain r²SCAN, whose gap is too narrow. The cell has 216 sites, on r²SCAN's lattice, with one mean-value k-point and smooth cutoffs centred on 330 eV (HSE06 and HISS) and 540 eV (DD-r²SCAN and r²SCAN). The defect's runs and the band edges take large frozen cores for Cd and Te. Each charge's start came from a search of many sites, shapes and spins in r²SCAN and HSE06. HSE06 relaxed those starts. To find two states that a downhill path joins, one charge's structure is then given the other charge and relaxed. Each method relaxed both states at those spins, and followed each along the line through the minima, with closed shells kept unpolarised. Lower electronic states were searched for at both minima's structures, and not at the other points. The points take a looser SCF tolerance than the default, which moved a test's energy by under 0.2 meV. Where the carrier leaves its orbital on the defect, the difference of the two curves is extended as a straight line. Levels have Kumagai and Oba's correction (Phys. Rev. B 89, 195205), and count from that method's own band edges. The ions beyond the cell are added, as a second vibration that a point charge displaces, to the relaxation energies, Huang–Rhys factors, light, barriers and cross-sections. Cross-sections follow Alkauskas, Yan and Van de Walle (Phys. Rev. B 90, 075202), on each method's anharmonic curves. All take HSE06's electron–phonon coupling with the bands within 26 meV of the edge, uncorrected for the cell's charge, and a point charge's Sommerfeld factor at HSE06's harmonic mean mass. That analysis is by our own code. There is no spin–orbit coupling, dispersion term, vibrational entropy or narrowing of the gap by vibrations.", "lab_check": {"result": "This kind missed most of the marks that were set before it was compared with measurements. Only its levels passed. The figures are HSE06's, mostly for Si, Ge and GaN, and no gate oxide or silicon nitride was checked.", "levels": "Passed in HSE06 and DD-r²SCAN, and missed in the other two. 55 of 57 were found, and missed by 0.13 eV on average (10% of the gap), and by up to 0.67. DD-r²SCAN's missed by 0.13, HISS's by 0.18 and r²SCAN's by 0.28. Differences within a host missed by 0.14 eV, which is 90% of their mean size, though those over 0.2 eV had the right sign in 93% of pairs. The only three in oxides (Ga₂O₃ and ZnO) were all about 0.4 eV too shallow (34 to 71% of their depth). HSE06's gaps of GaN and AlN are 8% too narrow, and the other hybrids' 5 to 16% too wide. Oxides' gaps may be further off.", "relaxation_energies": "Missed. 20 were too large by 0.17 eV on average (53% of the measured mean), as an offset and not a factor, and the other hybrids' were larger still. In GaN about 0.07 eV of that comes from how the measured ones are defined. Changes within a host were good to 28%, and those over 0.1 eV had the right sign in 96% of pairs. Ten phonon energies were 37% too low, largely as they leave out the ions beyond the cell.", "light": "Missed. All 16 energies were too low, by 0.45 eV on average (17%; DD-r²SCAN's missed by 12% and HISS's by 11%) and by up to 1.3 in ZnO, though changes over 0.2 eV within a host all had the right sign. Ten widths in GaN were within 11% on average, but their order was unreliable.", "cross_sections": "Missed badly. 30 of 44 got a value. The 16 that release under three times their relaxation energy were off by a median factor of 10, and by up to 10⁵. The other 14 were off by a median factor of about 6,000, and by up to 10¹⁰ or more, nearly all too low, as were all 7 at attractive centres.", "barriers": "Missed. The cross-sections' own had a value for only 11, which missed by 0.02 eV on average, or as much as their size. Of the 16 classical barriers on the curves, 8 were under 0.1 eV, and the rest were 0.12 to 2.3 eV. So a high barrier or a small cross-section here doesn't show that the real capture is slow."}, "known_error": "A random sample, of 69 levels of 25 defects, was repeated in HSE06 in a cell about twice as large, at one k-point. In gaps over 2 eV the levels moved by 0.3% of the gap on average, the relaxation energies by 1.5% of their mean and the barriers by 5% of theirs. In narrower gaps those were 1.3%, 7% and 27%, the last mostly in a few cases. Cross-sections typically moved under twofold, but at worst by over 10⁵ (in Ge). By the later, fuller set of those repeats, about one in nine distances between the minima, and one in seven Huang–Rhys factors, moved by 10% or more. Searching 26 crossings in all coordinates changed their barriers by about 20% of their mean, and lowered 5 by over 0.1 eV. In a small cell, VASP's HSE06 repeated 172 sums of the two relaxation energies to 0.3% of their mean in the wider gaps, and to 0.5% in the narrower. In one more it ended in another electronic state, and was 55% higher. A barrier that rests on an extended curve is rough. Searching 47 defects again, with three times the random moves, found a state that was over 0.1 eV lower at 5 of their 154 stable charges (3%), all in oxides.", "definitions": "Q is the mass-weighted distance along the straight line from the higher charge's minimum (x = 0) to the lower's (x = 1). A charge's relaxation energy is its energy at the other's structure above its own minimum. Its phonon energy is from the cell's curvature along Q about that minimum, and its Huang–Rhys factor counts the phonons in its relaxation. A barrier on the curves is the least classical energy at which the two states meet, with the carrier at its band's edge. Tunnelling or a crossing off the line can make a real activation energy far lower, and a repulsive centre's field adds to it. Marcus's is (released − λ)²/4λ, for the mean relaxation energy λ, where the two are within twofold. A capture is inverted if it releases more than the final charge's relaxation energy. Light's energies are vertical ones, between the level and that band's edge. They're given where they lie in the gap and both charges keep the carrier on the defect, and don't show that it glows. A width is at half height, for a Gaussian. It takes one vibration along the line for all those in the cell, and so is narrower than they would give wherever soft and stiff ones both take part. A cross-section is for direct capture by many phonons alone, into one final structure, and is the coefficient over √(3kT/m), with the density-of-states mass. It leaves out capture through excited or hydrogen-like states, other vibrations, Auger capture and light, so a real one can be far larger. The carrier is taken to be in its band, though many oxides trap holes by themselves. A host's atom between the sites, with an empty site beside it, has sometimes just swung aside by about 1 Å, with its bonds whole. A small v is a vacancy.", "notes_with_values_in_HSE06_unless_they_name_another_method": ["Some of these results are doubtful; see the notes after them."], "band_gap_eV": {"HSE06": 1.51, "DD-r²SCAN": 1.8, "HISS": 1.85, "r²SCAN": 1.17}, "level_above_valence_band_eV": {"HSE06": 0.89, "DD-r²SCAN": 0.99, "HISS": 0.89, "r²SCAN": 0.75}, "distance_between_the_minima_u½Å": {"HSE06": 5.4, "DD-r²SCAN": 8.29, "HISS": 5.32, "r²SCAN": 7.38}, "longest_move_of_an_atom_Å": {"HSE06": 0.19, "DD-r²SCAN": 0.23, "HISS": 0.2, "r²SCAN": 0.2}, "part_of_each_relaxation_energy_from_ions_beyond_the_cell_eV": 0.04, "states": [{"charge": 1, "net_spin_μB": 1, "structure_in_HSE06": "One Os lies on a 4-fold site of Cd, with 4 Te at 2.58 to 2.60 Å.", "relaxation_energy_eV": {"HSE06": 0.26, "DD-r²SCAN": 0.27, "HISS": 0.29, "r²SCAN": 0.22}, "phonon_energy_meV": {"HSE06": 8, "DD-r²SCAN": 6, "HISS": 9, "r²SCAN": 6}, "Huang_Rhys_factor": {"HSE06": 29.0, "DD-r²SCAN": 41.0, "HISS": 31.0, "r²SCAN": 34.0}}, {"charge": 0, "net_spin_μB": 2, "structure_in_HSE06": "One Os lies on a 4-fold site of Cd, with 4 Te at 2.59 to 2.65 Å.", "relaxation_energy_eV": {"HSE06": 0.26, "DD-r²SCAN": 0.25, "HISS": 0.29, "r²SCAN": 0.21}, "phonon_energy_meV": {"HSE06": 8, "DD-r²SCAN": 6, "HISS": 9, "r²SCAN": 6}, "Huang_Rhys_factor": {"HSE06": 29.0, "DD-r²SCAN": 37.0, "HISS": 31.0, "r²SCAN": 32.0}}], "electron_capture": {"reaction": "Os_Cd(+1) + e⁻ → Os_Cd(0)", "centre": "attractive", "energy_released_eV": {"HSE06": 0.63, "DD-r²SCAN": 0.81, "HISS": 0.96, "r²SCAN": 0.42}, "barrier_rests_on_an_extended_curve_in": "HSE06, DD-r²SCAN, HISS and r²SCAN", "barrier_on_the_curves_eV": {"HSE06": 0.15, "DD-r²SCAN": 0.52, "HISS": 0.42, "r²SCAN": 0.08}, "Marcus's_barrier_eV": {"HSE06": 0.13, "DD-r²SCAN": 0.29, "HISS": 0.38, "r²SCAN": 0.05}, "emitted_light_eV": {"HSE06": 0.37, "DD-r²SCAN": 0.56, "HISS": 0.66, "r²SCAN": 0.21}, "its_width_at_0_K_eV": {"HSE06": 0.11, "DD-r²SCAN": 0.09, "HISS": 0.12, "r²SCAN": 0.09}, "absorbed_light_that_frees_the_carrier_eV": {"HSE06": 0.88, "DD-r²SCAN": 1.08, "HISS": 1.25, "r²SCAN": 0.64}, "doubts_on_the_cross_section": "The coupling is that of one of several orbitals of nearly the same energy, so the carrier's own may differ. An attractive centre often captures much faster through its hydrogen-like states.", "direct_multiphonon_cross_section_at_300_K_cm²": {"HSE06": 4.6e-17, "DD-r²SCAN": 5.1e-22, "HISS": 3.2e-21, "r²SCAN": 1e-15}, "its_range_among_the_hybrids_in_decades": 5.0, "in_HSE06": {"coupling_eV_per_u½Å": 0.0019, "coupling_taken_at": "Os_Cd(0)", "Sommerfeld_factor_at_300_K": 4.8, "coefficient_at_300_K_cm³_per_s": 1.7e-09, "cross_section_cm²": {"150 K": 1.5e-18, "450 K": 1.5e-16}, "its_activation_energy_near_300_K_eV": 0.09}}, "hole_capture": {"reaction": "Os_Cd(0) + h⁺ → Os_Cd(+1)", "centre": "neutral", "energy_released_eV": {"HSE06": 0.89, "DD-r²SCAN": 0.99, "HISS": 0.89, "r²SCAN": 0.75}, "barrier_rests_on_an_extended_curve_in": "HSE06, DD-r²SCAN, HISS and r²SCAN", "barrier_on_the_curves_eV": {"HSE06": 0.58, "DD-r²SCAN": 0.91, "HISS": 0.4, "r²SCAN": 0.44}, "Marcus's_barrier_eV": {"HSE06": 0.38, "DD-r²SCAN": 0.51, "HISS": 0.31, "r²SCAN": 0.34}, "emitted_light_eV": {"HSE06": 0.63, "DD-r²SCAN": 0.72, "HISS": 0.6, "r²SCAN": 0.53}, "its_width_at_0_K_eV": {"HSE06": 0.1, "DD-r²SCAN": 0.1, "HISS": 0.12, "r²SCAN": 0.1}, "absorbed_light_that_frees_the_carrier_eV": {"HSE06": 1.15, "DD-r²SCAN": 1.24, "HISS": 1.19, "r²SCAN": 0.96}, "doubts_on_the_cross_section": "In HSE06 the capture releases over three times its relaxation energy, where one vibration gives far too little, and other routes usually take over. The coupling is that of one of several orbitals of nearly the same energy, so the carrier's own may differ.", "direct_multiphonon_cross_section_at_300_K_cm²": {"HSE06": 9.5e-23, "DD-r²SCAN": "under 1e-24", "HISS": 2e-20, "r²SCAN": 1.5e-20}, "in_HSE06": {"coupling_eV_per_u½Å": 0.0037, "coupling_taken_at": "Os_Cd(+1)", "Sommerfeld_factor_at_300_K": 1.0, "coefficient_at_300_K_cm³_per_s": 1.2e-15, "cross_section_cm²": {"150 K": "under 1e-24", "450 K": 2.3e-20}, "its_activation_energy_near_300_K_eV": 0.39}}, "agreement_between_methods": {"the_level_lies": {"in the gap's upper half": "HSE06, DD-r²SCAN and r²SCAN", "in the gap's lower half": "HISS"}, "the_lower_barrier_on_the_curves_is": {"the electron's": "HSE06, DD-r²SCAN and r²SCAN", "neither, within 0.05 eV or both too high": "HISS"}, "the_electron's_capture_is": {"inverted": "HSE06, DD-r²SCAN, HISS and r²SCAN"}, "the_hole's_capture_is": {"inverted": "HSE06, DD-r²SCAN, HISS and r²SCAN"}, "range_of_λ_among_the_hybrids_as_percent_of_its_mean": 13}, "atoms_in_HSE06": {"orbital_that_takes_the_carrier": "By Löwdin's projections at x = 0.5 and one k-point, which can make like atoms differ, it has 47% on Os1 (mostly d), 18% on Te2 (mostly p), 8% on Te3 (mostly p) and 6% on Te4 (mostly p), and 2% on the half of the atoms that is furthest from the defect.", "bonds_and_near_distances_that_change_most_Å_from_+1_to_0": ["Cd5–Te2 2.932 → 2.854", "Cd1–Te3 2.932 → 2.854", "Te4–Cd2 2.927 → 2.852", "Cd6–Te2 2.927 → 2.853", "Cd4–Te2 2.938 → 2.879", "Cd3–Te4 2.927 → 2.871"], "columns": "atom | place at x = 0, in Å from the defect's middle | move to x = 1, in Å | moments at x = 0 and 1, in μB | Bader charges likewise", "nearest_atoms": ["Os1 | 0.00 0.00 0.00 | -0.04 -0.07 0.07 | 0.65 1.38 | 0.04 0.03", "Te1 | 1.46 -1.56 -1.43 | -0.01 -0.01 0.02 | 0.03 0.03 | -0.36 -0.37", "Te2 | -1.44 -1.56 1.46 | -0.07 -0.17 0.04 | 0.03 0.09 | -0.36 -0.47", "Te3 | 1.59 1.29 1.59 | 0.02 0.10 -0.09 | 0.06 0.09 | -0.43 -0.47", "Te4 | -1.59 1.31 -1.58 | 0.08 0.08 0.01 | 0.07 0.10 | -0.45 -0.48", "Cd1 | 3.26 3.09 0.00 | 0.02 0.06 0.00 | 0.00 0.02 | 0.62 0.61", "Cd2 | 0.01 3.10 -3.26 | -0.01 0.03 0.01 | 0.00 0.02 | 0.62 0.61", "Cd3 | -3.26 3.11 0.01 | 0.04 -0.01 -0.04 | 0.00 0.00 | 0.62 0.62", "Cd4 | -3.23 -0.08 3.25 | 0.03 -0.08 -0.04 | 0.00 0.00 | 0.62 0.62", "Cd5 | -3.23 -3.34 -0.04 | -0.04 -0.07 0.04 | 0.01 0.02 | 0.62 0.61", "Cd6 | 0.06 -3.34 3.25 | -0.05 -0.05 0.02 | 0.01 0.02 | 0.62 0.61", "Cd7 | -3.34 -0.18 -3.34 | 0.09 0.07 0.09 | 0.02 0.02 | 0.61 0.61", "Cd8 | 3.35 -0.20 3.35 | -0.08 0.07 -0.09 | 0.02 0.02 | 0.61 0.61"]}, "curves_in_HSE06": {"columns": "x | Q in u½Å | the cell's energy in eV above its own minimum, of Os_Cd(+1) | of Os_Cd(0). Brackets mark a point that the curve leaves out, as one charge's electrons are changing their state there or before it, and a dash one that wasn't obtained.", "points": ["-3.60 | -19.43 | 2.586 | –", "-2.61 | -14.07 | 1.390 | –", "-1.69 | -9.10 | 0.593 | –", "-0.80 | -4.34 | 0.137 | (0.506)", "0.00 | 0.00 | 0.000 | 0.218", "0.25 | 1.35 | 0.013 | 0.124", "0.50 | 2.70 | 0.054 | 0.055", "0.75 | 4.05 | 0.122 | 0.014", "1.00 | 5.40 | 0.215 | 0.000", "1.78 | 9.63 | (0.500) | 0.144", "2.60 | 14.03 | – | 0.604", "3.43 | 18.51 | – | 1.401", "4.30 | 23.23 | – | 2.599"]}, "host_crystal": {"primitive_cell_Å": ["3.2787 -3.2787 0.0000", "-3.2787 0.0000 -3.2787", "3.2787 3.2787 0.0000"], "supercell_matrix": [[-3, -6, -3], [-3, 0, 3], [-3, 0, -3]], "nearest_image_Å": 19.7, "means_over_directions_in_r²SCAN": {"optical_permittivity": 7.52, "static_permittivity": 10.7, "mean_longitudinal_optical_phonon_meV": 20}, "masses_of_one_band_and_valley_in_HSE06": {"electron": {"density_of_states": 0.097, "harmonic_mean": 0.097}, "hole": {"density_of_states": 0.79, "harmonic_mean": 0.22}}}, "notes_on_the_results": {"notes_with_values_in_HSE06_unless_they_name_another_method": ["In the search for starts Os_Cd(0) had another spin within 0.1 eV, so its spin is undecided."]}, "run_times": ["HSE06 relaxation and search for lower electronic states in our DFT code, 3 runs (216 atoms): 130 to 192 s each on one H100.", "HSE06 in our DFT code: both charges' relaxations, the points of both curves, and the searches for lower electronic states (216 atoms): 945 s on one H100.", "HSE06 relaxation of the perfect supercell, and band edges in the primitive cell, in our DFT code (216 atoms): 21 s on one H100.", "HSE06 electron–phonon couplings with the band edges in our DFT code (216 atoms): 499 s on one H100.", "DD-r²SCAN in our DFT code: both charges' relaxations, the points of both curves, and the searches for lower electronic states (216 atoms): 3,061 s on one H100.", "DD-r²SCAN relaxation of the perfect supercell, and band edges in the primitive cell, in our DFT code (216 atoms): 25 s on one H100.", "HISS in our DFT code: both charges' relaxations, the points of both curves, and the searches for lower electronic states (216 atoms): 1,262 s on one H100.", "HISS relaxation of the perfect supercell, and band edges in the primitive cell, in our DFT code (216 atoms): 27 s on one H100.", "r²SCAN in our DFT code: both charges' relaxations, the points of both curves, and the searches for lower electronic states (216 atoms): 12,577 s on 32 vCPUs (AMD EPYC 9755).", "r²SCAN relaxation of the perfect supercell, and band edges in the primitive cell, in our DFT code (216 atoms): 107 s on 32 vCPUs (Intel Xeon)."]}